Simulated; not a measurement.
{"fragment": "CH3CH(CH3)OH", "formula": "C3H8O", "covered_by": "Br*, 6 in the cell, or 5.3 a nm²", "face": "Mo(110)", "about": "Part of a network of reactions for the thermal atomic layer deposition of Mo on itself. The slab was cut from the crystal at rev-vdW-DF2's lattice (a = 3.149 Å), and is 6.7 Å thick, with its lowest 50% of atoms held. In rev-vdW-DF2's tests of this slab with Cl, CO and an adatom, a finer k-mesh than the energies' moved an energy of adsorption by up to 0.03 eV (1.5%), a wider cell (where the site was the same) by 0.02 eV (0.8%), and more held layers by 0.02 eV (0.9%), where the percentages are of those energies' mean size. ", "method": "Plane-wave PAW DFT in our DFT code. rev-vdW-DF2 made the structures and vibrations, from starts that learned potentials proposed, and r²SCAN+rVV10, optB88-vdW and RPBE are single points on those structures. optB88-vdW is close kin to rev-vdW-DF2, so their agreement shows little. RPBE has no dispersion, so it binds large fragments too weakly, to the slab and to each other. A star marks what is adsorbed. Energies are electronic, with no zero-point energy unless they say so. PET-MAD ran with D3 dispersion. The slab is Mo64, with its lowest 32 atoms held, in a cell of 1.12 nm² by 25 Å, with a dipole correction. Its k-mesh is 2×2 shifted for structures and 3×3 for energies, which are extrapolated from a Gaussian smearing of 0.2 eV. Each energy had a search for lower electronic states. rev-vdW-DF2's also tested for a magnet, and the other methods have spin only where it found one. In a bond or a structure the slab's atoms are marked (s) and the layer's (l), and z is from the slab's highest atom under the layer alone. Atoms count as bonded within 1.22 times the sum of their covalent radii plus 0.1 Å, and hollows of different stacking aren't told apart. Wavenumbers are with the slab held still, so by the reduced mass the stretch of a bond to one of its atoms is too low, by up to about half where that atom is much the lighter. The layer is held still too, so the stretch of a heavy atom's bond to one of its light atoms can be several times too low. The layer's copies are spectators, and whatever the equation names is added to them. Every structure has that same count, which stay whole on the slab but are arranged anew, and its energy is taken against the layer alone, as its own search arranged it, which needn't be the lowest way. What is added can squeeze the spectators into the rest of a small cell, which can cost more than on a wide face at this coverage. Only a metal atom that is added, bare or in a complex, may bond to spectators, and not if one of its ligands is their like. Any other bond to one counts as another species, and so as another step. Whether such a layer would form, or last at a process's temperature, isn't tested here.", "the_layer_alone_in_rev-vdW-DF2": {"copies_by_their_bonds": {"Br to 3 Mo": 6}}, "known_errors": ["Against 9 binding energies of H, O and small molecules on Ru, Rh and Ir, derived from measurements, the mean absolute error was 0.33 eV (29% of the mean size) in rev-vdW-DF2, 0.49 (43%) in r²SCAN+rVV10, 0.33 (29%) in optB88-vdW and 0.29 (25%) in RPBE. In rev-vdW-DF2, all of them were too strong. RPBE's error is mostly that of NH₃ and two alkanes, which it binds too weakly or not at all. In rev-vdW-DF2, 7 differences between them of over 0.2 eV (0.61 on average) were 25% off, and 100% had the right sign. So rev-vdW-DF2 missed our pass mark (0.2 eV and 25%, with differences under 50% off and 85% right in sign). Trends between faces are barely tested. No measured case had a halogen, a precursor or a large ligand, or was on Mo or a compound.", "That check is of clean faces. Among spectators only two values were checked, water's binding among O on Ru and CO's barrier to burning among O on Rh (with 0.44 of a layer, against the measured 0.5), and the mean absolute error was 0.18 eV (20% of the mean size) in rev-vdW-DF2, 0.33 (37%) in r²SCAN+rVV10, 0.18 (21%) in optB88-vdW and 0.27 (30%) in RPBE. These are too few for a pass.", "A lower arrangement may exist. A fragment that is no step's reactant has seldom had such a start.", "Of 161 random states and tops on covered faces, a search twice as long from another seed found one lower by over 0.1 eV for 29 (18%), by 1.12 eV at most, and only a higher one for 25. It found one for 1 of the 2 that had none.", "In 14 random cases with no spin in the narrower cells, VASP's r²SCAN+rVV10 gave the saddles' heights over their two ends within 0.008 eV of this program's on average (1.0% of their mean size), and 0.04 eV at worst."], "search": "The learned potential PET-MAD relaxed 72 starts, and then 32 changes to the lowest. Another learned potential relaxed the lowest again. DFT relaxed 3 of the proposed structures.", "reaction": "CH3CH(CH3)OH(g) → CH3CH(CH3)OH*", "its_energy_eV": {"covered": {"rev-vdW-DF2": -0.77, "r²SCAN+rVV10": -0.92, "optB88-vdW": -0.89, "RPBE": 0.28, "range": "1.20 eV, 168% of their mean size (0.15 eV without RPBE)", "signs": "differ, but only by RPBE's"}, "clean": {"rev-vdW-DF2": -1.03, "r²SCAN+rVV10": -1.19, "optB88-vdW": -1.08, "RPBE": -0.13}}, "rise_from_the_clean_face_eV": {"rev-vdW-DF2": 0.26, "r²SCAN+rVV10": 0.28, "optB88-vdW": 0.19, "RPBE": 0.42, "range": "0.23 eV, 80% of their mean size (0.09 eV without RPBE)", "signs": "agree"}, "in_rev-vdW-DF2": {"bonded": "O to 1 Mo", "bonded_on_the_clean_face": "O to 2 Mo", "bonds_to_the_slab_Å": {"O11–Mo(s)": [2.24]}, "own_bonds_Å": {"C1–C5": 1.52, "C5–C7": 1.52, "C5–O11": 1.47}, "bader_charge_e": 0.01, "bader_charges_e": {"C1": 0.02, "C5": 0.43, "C7": 0.02, "O11": -1.11}, "work_function_eV": {"the_layer_alone": 4.43, "with_it": 3.83}, "wavenumbers_cm-1": "75 85 106 109 140 199 242 302 370 387 409 501 786 891 903 914 1050 1119 1134 1247 1310 1344 1352 1369 1425 1427 1443 1452 2935 2942 2964 3001 3011 3044 3047 3461", "to_the_nearest_spectators_Å": ["H12–Br(l) 2.57", "H8–Br(l) 2.88", "H8–Br(l) 2.91"], "structure_Å": "C1 0.00 0.00 4.46; H2 -0.88 -0.56 4.81; H3 -0.34 0.94 4.01; H4 0.62 0.24 5.34; C5 0.82 -0.83 3.49; H6 1.66 -0.25 3.08; C7 1.30 -2.13 4.11; H8 1.86 -2.73 3.38; H9 1.96 -1.91 4.96; H10 0.45 -2.72 4.48; O11 0.02 -1.13 2.29; H12 -0.74 -1.72 2.52; Mo(s) 0.20 -0.95 0.06; Br(l) -2.91 -3.08 2.26; Br(l) 4.19 -1.73 2.02; Br(l) 0.84 -5.11 2.06"}, "run_times": ["a search for a fragment's layers with the learned potential PET-MAD (78 atoms): 1,186 s on 16 vCPUs (AMD EPYC).", "anneals by molecular dynamics, and relaxations with a learned potential, and not DFT (70 atoms): 137 s on one shared H100.", "relaxations with a learned potential, and not DFT, 2 runs (70 to 82 atoms): 1 to 2 s each on one shared H100.", "rev-vdW-DF2 relaxation of a slab in our DFT code, 8 runs (70 to 82 atoms): 35 to 435 s each on 16 vCPUs (AMD EPYC, Intel Xeon).", "rev-vdW-DF2 single point on a slab in our DFT code, with a search for lower electronic states, 4 runs (70 to 82 atoms): 18 to 782 s each on 16 vCPUs (AMD EPYC, Intel Xeon).", "a search for a fragment's poses with the learned potential PET-MAD (76 atoms): 435 s on 16 vCPUs (AMD EPYC).", "a search for a fragment's poses among spectators with the learned potential PET-MAD (82 atoms): 543 s on 16 vCPUs (AMD EPYC).", "r²SCAN+rVV10 single point on a slab in our DFT code, with a search for lower electronic states, 2 runs (70 to 82 atoms): 139 to 232 s each on 16 vCPUs (AMD EPYC, Intel Xeon).", "optB88-vdW single point on a slab in our DFT code, with a search for lower electronic states, 2 runs (70 to 82 atoms): 65 to 66 s each on 16 vCPUs (AMD EPYC, Intel Xeon).", "RPBE single point on a slab in our DFT code, with a search for lower electronic states, 2 runs (70 to 82 atoms): 48 to 84 s each on 16 vCPUs (Intel Xeon).", "rev-vdW-DF2 force constants of an adsorbate by finite differences in our DFT code, 2 runs (82 atoms): 2,067 to 2,985 s each on 16 vCPUs (Intel Xeon)."]}